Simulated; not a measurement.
{"formula": "Ca3PtIn3Ge2", "space_group": "P-62m", "property": "optical response and colour of a metal", "method": {"name": "r²SCAN", "program": "dft", "known_error": "In our tests on 21 metals, its reflectance near 633 nm missed the measured one by 4 percentage points in the median, but by 19 to 28 in copper, TiN and AuAl₂, and in an earlier test by 38 in VN."}, "notes": ["The spectrum is that of independent particles, without local fields or spin–orbit coupling. The free electrons' damping isn't calculated, but taken as 0.1 eV. The transitions between bands are smeared by 0.1 eV, and their lifetimes, which would smooth peaks and dips, are left out.", "A reflectance is a flat surface's at normal incidence, and the colour is that of its mirror reflection in daylight. They and ε are means over polarisations. The film is free-standing and has that mean ε, and the sunlight is AM1.5G. The sphere is far smaller than the wavelength, and a value for a range is a mean over photon energy. The dip is the lowest clear local minimum from 390 to 750 nm, and its place is only rough.", "The lowest plasmon is taken as the first energy at which ε₁ rises through zero with an ε₂ under 2, or under 5 if that zero is sharp. The strongest peak of energy loss can lie far higher. Over 8 eV ε₁ often grazes zero, so the plasmon can be many eV wide, and another zero could have counted. Its energy hasn't been tested against measurement."], "structure": {"cell": {"a": 7.339, "c": 4.414}, "sites": [["Ca", "3f", 0.4153, 0, 0], ["Pt", "1a", 0, 0, 0], ["In", "3g", 0.7557, 0, 0.5], ["Ge", "2d", "1/3", "2/3", 0.5]], "relaxed_in": "r²SCAN", "starting_structure": "a calculated one from the Open Quantum Materials Database"}, "values": {"unscreened_plasma_energy_of_free_electrons_eV": 3.19, "least_unscreened_plasma_energy_over_polarisations_eV": 3.11, "polarisation_of_plasmon_and_onset": "none, as they are those of the mean ε", "lowest_plasmon_eV": 12.8, "interband_onset_eV": null, "reflectance_percent": {"450 nm": 56, "550 nm": 59, "633 nm": 51, "650 nm": 50}, "permittivity_at_633_nm": {"ε1": 9.2, "ε2": 22}, "dip_in_reflectance": {"wavelength_nm": 390, "reflectance_percent": 46}, "interband_ε2": {"0.5 eV": 4.7, "0.75 eV": 11, "1 eV": 17, "1.25 eV": 24, "1.5 eV": 29, "2 eV": 24, "3 eV": 13, "5 eV": 5.9}, "colour_CIELAB": {"L*": 80, "a*": -4, "b*": 1, "C*": 5}, "sunlight_absorbed_by_an_opaque_piece_percent": 47, "daylight_through_a_10_nm_film_percent": 18, "width_of_hyperbolic_range_eV": 0.0, "absorption_of_a_small_sphere_in_water_um2_per_um3": {"400 to 700 nm": 15, "700 to 1350 nm": 3.8}, "mean_interband_ε2_from_800_to_2500_nm": 18}, "ground_state": {"method": "r²SCAN", "program": "dft", "energy_above_hull_meV_per_atom": 0, "magnetic_order": "none"}, "notes_on_the_results": {"notes": ["The free electrons' plasma energy is 3.19 eV (3.1 across c and 3.3 along c). The mean ε₁ first rises through zero at 0.56 eV, but with an ε₂ of 12 that is too damped to count as a plasmon. The lowest zero that is sharp, or has little loss, is the plasmon at 12.80 eV.", "Up to 8 eV, the mean ε₂ of the transitions between bands has local peaks of 30 at 1.6 eV and 28 at 2.1 eV. It is already over 1 at 0.3 eV, the lowest energy that is looked at, so no onset is given. A clear window, in which it stays under 1 just above the plasmon, is looked for only where the plasmon lies under 5 eV.", "Between 0.5 and 5 eV, a small sphere of it in water absorbs with its most prominent peak at 2.92 eV, where its cross-section for each volume is 27 μm² per μm³ and ε is −0.66 + 5.6i for the polarisation that absorbs most. By 5 eV that cross-section has risen further, to 94. The sphere's plasmon needs ε₁ near −3.5 and a small ε₂.", "From 2.98 eV to 4.45 eV, ε₁ is negative for one polarisation and positive for another, and that is the widest of several such stretches. But to count as hyperbolic it has to be larger in size than ε₂ in both, and no such range is 0.05 eV wide. Within that stretch it comes nearest at 3.42 eV, where ε is −8.1 + 14i across c and 4.3 + 7.5i along c."]}, "run_times": {"this_property": ["r²SCAN single point with independent-particle optics (9 atoms, 360 k-points, 137 bands, k·p interpolation between the k-points): 75 s on 4 vCPUs (AMD EPYC)."]}}